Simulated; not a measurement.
{"formula": "BaAu2SiS4", "space_group": "I222", "property": "lattice thermal conductivity", "of": {"temperature_K": 600}, "method": {"name": "the phonons' Boltzmann equation with three-phonon, four-phonon and isotope scattering, and wave-like tunnelling between branches, on forces from r²SCAN+rVV10", "program": "The DFT code, phono3py 4.13 and FourPhonon 1.3, with our own scripts for the force constants", "known_error": "In our test of r²SCAN near 300 K on 7 crystals with such strongly damped phonons, it was typically a factor of 1.4 from the measured value, and mostly too low."}, "notes": ["The crystal is taken as perfectly ordered, and any mixing of its elements on one kind of site, as in a solid solution, would usually lower the conductivity, and greatly if their masses differ widely.", "The conductivity is a mean over directions, for the perfect lattice as it is at 0 K, whether or not that survives to this temperature.", "The force constants were fitted to the forces in 178 randomly displaced supercells, with Born charges found by perturbation theory with r²SCAN.", "The strongest bonds set the cubic forces' share, which says little of a loosely held atom.", "The carriers' medians are weighted by the heat that each mode carries, and that of the free path needn't be the product of the other two. These medians follow whichever modes still carry the heat, so more scattering can raise them.", "The carriers' speed along a direction is only its part that way, and the figures that name no direction are of the mean.", "Branches are counted from the lowest at each wavevector.", "The phonons' mesh has 1,386 wavevectors, and a listed mode's share of the heat is that of all its equivalent wavevectors together. The modes nearest Γ also stand for the longer waves that the mesh misses, so their shares, and those of the lowest frequencies, depend on the mesh. The four-phonon rates are sampled at random, so the lifetime and share of a mode that is scattered mostly that way can be far off.", "Tunnelling between branches is in the conductivity, and is left out of the shares of the heat and of the medians.", "Wavevectors q are in the reciprocal axes of the conventional cell.", "The values leave out spin–orbit coupling.", "The remaining notes are on the crystal's structure and ground state.", "The gap in r²SCAN+rVV10 is typically 20 to 30% too narrow, by our tests."], "caution": "Some of these results are doubtful; see the notes after them.", "structure": {"cell": {"a": 6.27, "b": 7.654, "c": 7.998}, "sites": [["Ba", "2a", 0, 0, 0], ["Au", "4j", 0, 0.5, 0.1807], ["Si", "2c", 0, 0, 0.5], ["S", "8k", 0.1894, 0.1667, 0.6567]], "relaxed_in": "r²SCAN+rVV10", "starting_structure": "a calculated one, made by putting other elements into a structure from the Materials Project or the Crystallography Open Database and relaxing it with the learned potential PET-OMat"}, "values": {"conductivity_W_per_m_K": 0.79, "conductivity_by_axis_W_per_m_K": {"a": 1.3, "b": 0.39, "c": 0.7}, "isotopically_pure_conductivity_W_per_m_K": 0.8, "conductivity_in_100_nm_grains_W_per_m_K": 0.69, "conductivity_by_axis_within_one_100_nm_grain_W_per_m_K": {"a": 1.1, "b": 0.35, "c": 0.59}, "frequency_below_which_heat_is_carried_in_100_nm_grains_cm-1": {"50%": 34, "90%": 78}, "percent_of_heat_by_the_lowest_three_branches_in_100_nm_grains": 63, "lattice_thermal_diffusivity_mm2_per_s": 0.48, "isochoric_heat_capacity_MJ_per_m3_K": 1.67, "heat_carriers": {"median_free_path_nm": 6.1, "median_speed_km_per_s": 1.3, "median_lifetime_ps": 5.3, "percent_of_heat_capacity_that_carries_half_the_heat": 2.2}, "heat_carriers_along_the_best_direction": {"median_speed_km_per_s": 1.2, "median_lifetime_ps": 4.2, "percent_of_heat_capacity_that_carries_half_the_heat": 2.0}, "heat_carriers_along_the_worst_direction": {"median_speed_km_per_s": 0.93, "median_lifetime_ps": 7.2, "percent_of_heat_capacity_that_carries_half_the_heat": 0.49}, "frequency_below_which_heat_is_carried_cm-1": {"50%": 31, "90%": 74}, "percent_of_heat_by_frequency_cm-1": {"0 to 20": 26, "20 to 40": 37, "40 to 60": 14, "60 to 80": 15, "80 to 100": 2, "100 to 120": 1, "120 to 140": 2, "over 140": 3}, "percent_of_heat_by_branch": {"1": 23, "2": 23, "3": 21, "4": 3, "5": 4, "6": 4, "7 to 24": 21}, "modes_that_carry_the_most_heat": [{"branch": 3, "at": "q = (1/11, 0, 0)", "equivalent_wavevectors": 2, "frequency_cm-1": 19, "speed_km_per_s": 3.7, "lifetime_ps": 25, "percent_of_heat": 2.6}, {"branch": 3, "at": "q = (0, 0, 1/7)", "equivalent_wavevectors": 2, "frequency_cm-1": 18, "speed_km_per_s": 2.8, "lifetime_ps": 33, "percent_of_heat": 2.5}, {"branch": 3, "at": "q = (1/11, 0, 1/7)", "equivalent_wavevectors": 4, "frequency_cm-1": 24, "speed_km_per_s": 3.1, "lifetime_ps": 16, "percent_of_heat": 2.4}, {"branch": 2, "at": "q = (1/11, 0, 1/7)", "equivalent_wavevectors": 4, "frequency_cm-1": 15, "speed_km_per_s": 1.8, "lifetime_ps": 39, "percent_of_heat": 2.1}, {"branch": 3, "at": "q = (1/11, 1/9, 1/7)", "equivalent_wavevectors": 8, "frequency_cm-1": 27, "speed_km_per_s": 2.9, "lifetime_ps": 9.0, "percent_of_heat": 2.0}, {"branch": 2, "at": "q = (1/11, 1/9, 1/7)", "equivalent_wavevectors": 8, "frequency_cm-1": 16, "speed_km_per_s": 1.8, "lifetime_ps": 22, "percent_of_heat": 1.8}, {"branch": 3, "at": "q = (0, 1/9, 1/7)", "equivalent_wavevectors": 4, "frequency_cm-1": 20, "speed_km_per_s": 2.4, "lifetime_ps": 16, "percent_of_heat": 1.4}, {"branch": 3, "at": "q = (1/11, 1/9, 0)", "equivalent_wavevectors": 4, "frequency_cm-1": 24, "speed_km_per_s": 3.3, "lifetime_ps": 8.1, "percent_of_heat": 1.2}], "heat_capacity_weighted_anharmonic_linewidth_percent_of_frequency": 6.7, "that_linewidth_without_four_phonon_scattering_percent": 3.9, "cubic_forces_at_classical_thermal_displacements_percent_of_harmonic": 27, "four_phonon_percent_of_heat_carrying_phonons_scattering": 22, "tunnelling_percent_of_conductivity": 15}, "ground_state": {"method": "r²SCAN+rVV10", "program": "dft", "energy_above_hull_meV_per_atom": 29, "magnetic_order": "none"}, "notes_on_the_results": {"notes": ["The conductivity would be 28% higher without four-phonon scattering, and 1% lower in the relaxation-time approximation.", "Our own correction for the longest sound waves, which phono3py's mesh samples poorly, gives 8% of the conductivity.", "The grains' walls are taken to scatter every phonon. The conductivity in grains includes 0.12 W/(m K) of tunnelling, which was calculated again with the walls' scattering added to the modes' widths. The values by axis within one grain include tunnelling.", "Tunnelling isn't calculated again for the mean values without four-phonon scattering and with one isotope of each element, but is held at 0.12 W/(m K).", "By the fitted force constants, the lowest optical mode at Γ is 38 cm⁻¹, with 47% of its kinetic energy on Ba, 38% on Au and 14% on S; and the lowest mode of the waves that double the cell, at q = (1/2, 1/2, 0), is 21 cm⁻¹, with 54% of its kinetic energy on Au, 28% on S and 14% on Ba. Under 40 cm⁻¹ the fit can be off by tens of cm⁻¹, and can hide a weak instability. A mode can be low because its atoms are heavy, so these shares needn't show which atom is held most loosely.", "At 600 K its phonons are strongly damped. Heat then also shifts their frequencies, which is left out, and can change the value by a third or more.", "A separate calculation of its harmonic spectrum, by frozen waves, found no imaginary mode at its own wavevectors."]}, "run_times": {"this_property": ["Drawing of randomly displaced supercells: 1 s on 4 vCPUs (AMD EPYC).", "r²SCAN+rVV10 single point, 146 runs: from 6 s (24 atoms, 18 k-points) to 19 s (40 atoms, 3×3×3 k-mesh) on 16 vCPUs, summing to 24 min.", "r²SCAN+rVV10 single point, 36 runs (24 atoms): from 13 s (9 k-points) to 23 s (12 k-points) on 4 vCPUs (AMD EPYC), summing to 10 min.", "r²SCAN DFPT permittivity and Born charges with their ground state (8 atoms, 96 k-points, further k-points of its own for the field's response): 19 s on 16 vCPUs (AMD EPYC).", "phono3py and FourPhonon, phonon Boltzmann transport with three-phonon scattering and randomly sampled four-phonon processes, after a fit of force constants to given forces (8 atoms, 1,386 three-phonon q-points): 5.6 min on 16 vCPUs (AMD EPYC).", "Together these used 8.8 vCPU-hours."]}}